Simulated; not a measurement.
{"formula": "Ta5W4Mo", "space_group": "P4/mmm", "property": "orbital make-up of the electronic states", "method": {"name": "r²SCAN, with Löwdin's projections of the states", "program": "our DFT code", "known_error": "In our tests on 61 crystals, our DFT code and VASP agreed within 0.05 eV on a centre and 1 point on a share nine times in ten, but another choice of orbitals often changes a share by 10 to 60% of itself, and typically moves a centre by 0.1 eV, or by 0.3 for an early metal's d and 0.7 for a metal's p."}, "notes": ["Our DFT code projects the states on free atoms' orbitals, made orthogonal by Löwdin's method, and our own script averages over energy, so counts and shares are approximate.", "A shell's centre is the mean energy of the middle 80% of its filled states, over all its element's atoms, and its marks are the means around their 10% and 90% points. Its count includes its share of the bonds, so a formally empty shell has one too.", "Energies are from the Fermi level, and states are counted down to −17 eV. A shell may have gaps between its marks, so its centre is a mean and needn't be a level. Weight in a distant band can pull a mark far out, and the centre too.", "Densities of states are of both spins, and are converged to about 5%, except beside narrow peaks and in dips. Those at the Fermi level are averaged over about 0.1 eV, so beside a steep edge they take in its tail.", "The rest of the states lies in shells that aren't named, such as most elements' outer s, or in no orbital, as between the atoms. Most metals' empty p shells aren't projected on, so their neighbours' counts and shares take in part of that weight.", "These states are calculated without spin–orbit coupling, which would split Ta 5d and W 5d."], "structure": {"cell": {"a": 3.221, "c": 16.165}, "sites": [["Ta", "1a", 0, 0, 0], ["Ta", "2g", 0, 0, 0.2003], ["Ta", "2g", 0, 0, 0.4007], ["W", "2h", 0.5, 0.5, 0.1001], ["W", "2h", 0.5, 0.5, 0.3002], ["Mo", "1d", 0.5, 0.5, 0.5]], "relaxed_in": "r²SCAN", "starting_structure": "a calculated one from the Alexandria database"}, "values": {"filled_shells": {"Ta 5d": {"electrons_per_atom": 4.0, "centre_eV": -2.1, "lower_mark_eV": -4.2, "upper_mark_eV": -0.5}, "W 5d": {"electrons_per_atom": 5.0, "centre_eV": -2.02, "lower_mark_eV": -4.1, "upper_mark_eV": -0.5}, "Mo 4d": {"electrons_per_atom": 5.3, "centre_eV": -1.92, "lower_mark_eV": -3.9, "upper_mark_eV": -0.5}}, "states_at_the_fermi_level_per_eV_per_atom": 0.74, "mean_states_per_eV_per_atom_in_ranges_from_the_fermi_level": {"−1.5 to 0 eV": 1.3, "−0.3 to 0 eV": 0.96, "0 to 0.3 eV": 0.54, "0 to 1.5 eV": 0.39}, "shares_at_the_fermi_level_percent": {"W 5d": 42, "Ta 5d": 33, "Mo 4d": 10, "the rest": 16}, "states_at_the_fermi_level_per_eV_per_atom_of_its_element": {"Ta 5d": 0.49, "W 5d": 0.78, "Mo 4d": 0.73}}, "ground_state": {"method": "r²SCAN", "program": "our DFT code", "energy_above_hull_meV_per_atom": 10, "magnetic_order": "none"}, "notes_on_the_results": {"notes": ["Within 1.5 eV of the Fermi level the density of states, per eV and atom and averaged over about 0.1 eV, is highest (1.75) at −0.75 eV. It stays above half of that from −2.33 to −0.08 eV, which reaches beyond those 1.5 eV. Within 1.5 eV of the Fermi level it is lowest (0.23) at +1.45 eV."]}, "run_times": {"this_property": ["Our DFT code, r²SCAN single point with density of states (10 atoms, 363 k-points, 1,600-point k-mesh for the density of states): 16 s on 16 vCPUs (AMD EPYC)."]}}